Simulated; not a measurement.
{"formula": "Si3N4", "space_group": "P6_3/m", "property": "point defect", "of": {"defect": "P on N's site", "site": ["N", "6h", 0.3303, 0.2991, 0.25]}, "method": {"name": "r²SCAN supercell at one k-point, searched from several starting structures in PBEsol, corrected for its size, and set against HSE06's band edges, with the energies of the states that are stable or nearly so from a larger supercell of 168 atoms", "program": "VASP 6.6.1, with our DFT code for the band edges and the permittivity, and pydefect 0.10.1 for the correction", "known_error": "This sort of defect wasn't checked systematically, but donors' levels deeper than 0.1 eV were 0.4 eV from measured ones on average, and anion vacancies' 0.6 eV; formation energies were 0.5 eV off for Schottky and Frenkel pairs, nearly all in halides, and a like calculation of neutral oxygen vacancies was 0.8 eV off; those tests had no larger supercell."}, "notes": ["N₂ is taken as no richer than at 1000 K and 1 bar, and all else is at 0 K.", "The remaining notes are on the crystal's structure and ground state.", "The gap in r²SCAN is typically 20 to 30% too narrow, by our tests."], "caution": "Some of these results are doubtful; see the notes after them.", "values": {"host_band_gap_eV": 5.77, "stable_charges": [2, 1, 0, -2], "further_charges_may_be_stable": true, "transition_levels": [{"charges": "+2/+1", "above_valence_band_eV": 0.03, "below_conduction_band_eV": 5.74}, {"charges": "+1/0", "above_valence_band_eV": 0.95, "below_conduction_band_eV": 4.81}, {"charges": "0/-2", "above_valence_band_eV": 5.09, "below_conduction_band_eV": 0.68}], "formation_energy_with_fermi_level_at_valence_band_top_eV": {"+4": 2.93, "+3": 2.41, "+2": 2.1, "+1": 2.13, "0": 3.09, "-1": 8.38, "-2": 13.28}, "formation_energy_with_fermi_level_in_mid_gap_eV": 3.09, "growth_for_these_energies": {"favours_the_defect": "most", "chemical_potentials_from_elements_at_0_K_eV": {"P": -0.11, "N": -2.06}, "in_equilibrium_with": ["solid SiP from the Materials Project", "solid SiP₂ from the Materials Project"]}, "unpaired_electrons": {"+2": 0, "+1": 1, "0": 0, "-2": 0}, "capture_of_a_carrier": {"charge_before": 1, "captures": "electron", "zero_phonon_line_eV": 4.81, "relaxation_energy_eV": 1.25, "mean_phonon_energy_meV": 61, "huang_rhys_factor": 20.5, "classical_barrier_to_nonradiative_capture_eV": 2.55, "emission_peak_if_radiative_eV": 3.57, "emission_width_at_300_K_eV": 0.71}}, "structure": {"cell": {"a": 7.606, "c": 2.906}, "sites": [["Si", "6h", 0.1755, 0.4061, 0.25], ["N", "2c", "1/3", "2/3", 0.25], ["N", "6h", 0.3303, 0.2991, 0.25]], "relaxed_in": "r²SCAN", "starting_structure": "a measured one from the Crystallography Open Database"}, "ground_state": {"method": "r²SCAN", "program": "our DFT code", "energy_above_hull_meV_per_atom": 0, "magnetic_order": "none"}, "notes_on_the_results": {"notes": ["Charges from +4 to −4 were calculated, in a supercell of 84 atoms whose images lie 9.6 Å apart. There, at one mean-value k-point, away from Γ, VASP relaxed 63 defect structures with PBEsol, and then, with r²SCAN, the best at each charge that the defect held. A relaxation stops, often at its first step in the second functional, once it is predicted to gain under 4 meV more in the first or 8 meV in the second, and that gain is counted. One that runs out of steps may have up to 50 meV left. The size correction (after Kumagai and Oba) uses a static permittivity of 7.7. Each of two sites of N had its own search through the charges. The numbers here are for the site N2, on which the defect costs least in r²SCAN, to within 0.1 eV, in mid-gap.", "Aligned by the mean electrostatic potential, HSE06's valence-band top lies 0.68 eV below r²SCAN's, and its conduction-band bottom 0.11 eV above r²SCAN's, whose gap is 4.98 eV with the supercell's settings. Unless it is said below, a deep level stays put while those edges move, so its depth changes by that edge's shift.", "With r²SCAN, VASP also relaxed the states that are stable or nearly so in a larger supercell, of 168 atoms whose images lie 13.2 Å apart, and corrected them likewise. That changed their energies by +0.07 eV at +2, −0.03 eV at +1, −0.03 eV at 0, −0.04 eV at −1, 0.00 eV at −2, +0.01 eV at −3 and −0.03 eV at −4. The results include those changes, while the structures, the relaxation that follows a capture and any other state's energy are the first cell's. Counting from the valence-band top, the first cell alone gave (+2/+1) at 0.14 eV; (+1/0) at 0.95 eV; (0/−2) at 5.08 eV; (−2/−4) at 5.72 eV. Not all of that is settled. A still larger cell might move (+2/+1) by up to as much again, either way.", "The level (0/−2) takes more than one electron at once (negative U), and there the charge −1 lies 0.19 eV higher.", "At a charge of 0, it has 3 Si at 2.07 to 2.10 Å, where N had 3 Si at 1.74 Å, and lies 0.7 Å off the site. At a charge of +1, with one unpaired electron and 62% of the atoms' spin on one P, it has 3 Si at 2.09 to 2.20 Å, where N had 3 Si at 1.74 Å. At a charge of +2, it has 2 Si at 2.21 Å and 3 N at 2.53 to 2.67 Å, where N had 3 Si at 1.74 Å and 1 N at 2.81 Å, and lies 1.1 Å off the site, and one Si atom has moved 1.0 Å away from the defect's site. At a charge of −2, it has 3 Si at 2.11 to 2.15 Å, where N had 3 Si at 1.74 Å, and lies 0.8 Å off the site. At a charge of −4, it has 3 Si at 2.24 to 2.31 Å and 1 N at 2.69 Å, where N had 3 Si at 1.74 Å and 1 N at 2.81 Å, and lies 2.0 Å off the site.", "At a charge of +1 the defect can capture an electron from the conduction-band bottom, which frees 4.81 eV. The atoms then move, by 4.4 amu^½ Å in mass-weighted distance, and give 1.25 eV to phonons, so the emission peaks at 3.57 eV. Of that relaxation, 0.24 eV is the correction for the cell's size, mostly for the ions' polarisation beyond it. The motion and its forces are only those within the cell. By the forces that set off that motion, the phonons' mean energy is 61 meV, and so the Huang–Rhys factor is 21. That makes the band 0.65 eV wide at half its height in the cold, and 0.71 eV at 300 K. The two states' parabolas cross 2.6 eV up, which is the classical barrier to capture without light. Any error in HSE06's gap passes into these energies. Stiff modes rule the phonons' mean energy, so the Huang–Rhys factor is a lower bound. The electron is taken from its band's edge, though by this method it first traps itself in this crystal, by perhaps 0.28 eV, which would lower the zero-phonon line by as much. In our tests in GaN, this method's emission peaks were 0.15 to 0.9 eV too low.", "That near the valence-band top, and at so high a charge, (+2/+1) may not lie in the gap at all, given the error of the correction for the cell's size.", "The levels on the other site are only for information, and are from r²SCAN's energies in the first supercell, counted from HSE06's valence-band top. On N1 it costs 0.39 eV more in mid-gap, and has (+2/+1) at 1.65 eV; (+1/0) at 2.18 eV; (0/−2) at 5.09 eV.", "At a charge of −4, but for the move of the conduction-band bottom to HSE06's, electrons are bound hardly more deeply than in the perfect crystal, if at all, and may lie on the host. So that charge isn't counted. Whether a charge more negative than −2 is stable isn't known, since that turns on an energy that this method can't give.", "These numbers aren't settled, and are only for information. With the Fermi level at the valence-band top, the formation energy came out at 19.14 eV at a charge of −3 and 24.68 eV at −4. Counted from the valence-band top, the runs put the level (−2/−4) at 5.70 eV.", "At a charge of +4 and +3, where it isn't stable, the last carriers may be the band's own, which only so small a cell holds near the defect. The size correction reaches 4.2 eV in the first supercell, so the energy at a charge of +4 and +3 is less sure. The level (+2/+1) lies inside r²SCAN's own valence band, and would leave the gap if it moved with that edge to HSE06's. By this method, the last hole at a charge of +2 is bound hardly more deeply, if at all, than one that traps itself in the perfect crystal, which gains 0.16 eV with its self-interaction avoided. So it may belong or pass to the host, and that charge may not be stable. At a charge of −4 it has moved so far that it is really an interstitial beside a vacancy. An electron that might trap itself beside it wasn't sought. Only the nearest neighbours are listed, so longer bonds may be left out. An element's sites are numbered in the order in which the structure lists them. HSE06 often makes so wide a gap too narrow, by a few tenths of an eV or, in the widest, by over 2 eV, so levels may lie further from one edge or both than is given, and one just inside the true gap may be missed. The edges' error also passes into the formation energies of charged states, and of those with a shallow or localised carrier."]}, "run_times": {"this_property": ["Our DFT code, r²SCAN single point (14 atoms, 72 k-points): 5 s on 4 vCPUs (AMD EPYC).", "Our DFT code, HSE06 single point with band energies (14 atoms, 63 k-points, bands at 6 k-points): 34 s on 16 vCPUs (AMD EPYC).", "Our DFT code, r²SCAN single point with band energies (14 atoms, 160 k-points, bands at 4 k-points): 6 s on 4 vCPUs (AMD EPYC).", "Our DFT code, r²SCAN DFPT Γ-point phonons, permittivity and Born charges with their ground state (14 atoms, 72 k-points, 72-point k-mesh for the density and further k-points of its own for the field's response): 18 s on 16 vCPUs (AMD EPYC).", "pydefect, finite-size charge corrections, 79 runs: 2 to 5 s each on 4 vCPUs, summing to 2.9 min.", "Its runs, timed or not, include those on the perfect crystal, and any on an element, but not those behind its hull of competing phases."]}}